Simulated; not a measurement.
{"fragment": "Co(CH3)Cl", "formula": "CoCH3Cl", "face": "Co(0001)", "about": "Part of a network of reactions for the thermal atomic layer deposition of Co on itself. The slab was cut from the crystal at rev-vdW-DF2's lattice (a = 2.478, c = 4.003 Å), and is 6.0 Å thick, with its lowest 50% of atoms held. It's a magnet in rev-vdW-DF2, with up to 1.7 μB on an atom, and the learned potentials that proposed its structures take no spin. In rev-vdW-DF2's tests of this slab with Cl, CO and an adatom, a finer k-mesh than the energies' moved an energy of adsorption by up to 0.02 eV (1.2%), a wider cell (where the site was the same) by 0.01 eV (0.7%), and more held layers by 0.02 eV (0.9%), where the percentages are of those energies' mean size. r²SCAN+rVV10 makes the clean slab a stronger magnet than rev-vdW-DF2 does (1.80 μB an atom against 1.67), and can stand apart on it: counted from CH₄ and H₂, it puts a C atom 0.67 eV higher, against at most 0.13 on the pure metals without spin.", "method": "Plane-wave PAW DFT. rev-vdW-DF2 made the structures and vibrations, from starts that learned potentials proposed, and r²SCAN+rVV10, optB88-vdW and RPBE are single points on those structures. optB88-vdW is close kin to rev-vdW-DF2, so their agreement shows little, and RPBE has no dispersion, so it binds large fragments too weakly. A star marks what is adsorbed. Each fragment is alone in its cell on a clean face, where a film that grows is crowded and rough. Energies are electronic, with no zero-point energy unless they say so. The slab is Co64, with its lowest 32 atoms held, in a cell of 0.85 nm² by 22.5 Å, with a dipole correction. Its k-mesh is 2×2 shifted for structures and 3×3 shifted for energies, which are extrapolated from a Gaussian smearing of 0.2 eV. Each energy had a search for lower electronic states. rev-vdW-DF2's also tested for a magnet, and the other methods have spin only where it found one. Free molecules and solids were relaxed in rev-vdW-DF2 too, in cells and meshes of their own, and each method has one cutoff for them and the slab. Atoms count as bonded within 1.22 times the sum of their covalent radii plus 0.1 Å, and hollows of different stacking aren't told apart. Wavenumbers are with the slab held still, so by the reduced mass the stretch of a bond to one of its atoms is too low, by up to about half where that atom is much the lighter.", "search": "The learned potential PET-MAD relaxed 112 starts, which were made by docking it at random sites. It then tried 64 changes to the lowest. Another learned potential relaxed 144 more starts. DFT relaxed 5 of the proposed structures.", "known_errors": ["Against 9 binding energies of H, O and small molecules on Ru, Rh and Ir, derived from measurements, the mean absolute error was 0.33 eV (29% of the mean size) in rev-vdW-DF2, 0.49 (43%) in r²SCAN+rVV10, 0.33 (29%) in optB88-vdW and 0.29 (25%) in RPBE. In rev-vdW-DF2, all of them were too strong. RPBE's error is mostly that of NH₃ and two alkanes, which it binds too weakly or not at all. In rev-vdW-DF2, 7 differences between them of over 0.2 eV (0.61 on average) were 25% off, and 100% had the right sign. So rev-vdW-DF2 missed our pass mark (0.2 eV and 25%, with differences under 50% off and 85% right in sign). Trends between faces are barely tested. No measured case had a halogen, a precursor or a large ligand, or was on Mo or a compound.", "In all 26 whole reactions that were checked against tabulated enthalpies (of metal halides, carbonyls and RuO₄), all four methods put the way from the gaseous precursor to the film too far uphill, by a mean 1.6 to 1.9 eV a molecule (47% to 57% of the mean size). Their spread doesn't show this error, and how it's shared among the steps is unknown.", "A random 75 early fragments were searched again, about three times as hard and from another seed. In rev-vdW-DF2 that found a state over 0.1 eV lower (3% of a mean formation energy) in 6 of them, by at most 0.8 eV. The larger ones among them had had about 50 to 65 starts on PET-MAD, where later ones have 112."], "first_starts_that_became_something_else_on_PET-MAD": {"Co(CH)Cl* + 2 H*": 5, "Co(CH3)* + Cl*": 5, "Co(CH2)Cl* + H*": 4, "CoH(CH)Cl* + H*": 2, "others": 2}, "formation_energy_eV": {"reaction": "Co(solid) + CH4(g) + HCl(g) → Co(CH3)Cl* + H2(g)", "rev-vdW-DF2": -0.14, "r²SCAN+rVV10": -0.33, "optB88-vdW": -0.21, "RPBE": 0.72, "range": "1.05 eV, 300% of their mean size (0.19 eV without RPBE)", "signs": "differ, but only by RPBE's"}, "in_rev-vdW-DF2": {"bonded": "Co to 4 Co; C to 1 Co; Cl to 1 Co", "bonds_to_the_slab_Å": {"Co1–Co(s)": [2.23, 2.24, 2.59, 2.79], "C2–Co(s)": [2.21], "Cl6–Co(s)": [2.33]}, "own_bonds_Å": {"Co1–C2": 1.95, "C2–H3": 1.14, "C2–H4": 1.1, "C2–H5": 1.1, "Co1–Cl6": 2.2}, "bader_charge_e": -0.42, "bader_charges_e": {"Co1": 0.42, "C2": -0.38, "H3": 0.01, "H4": 0.03, "H5": 0.03, "Cl6": -0.53}, "work_function_eV": {"clean": 5.21, "with_it": 4.85}, "d_band_centre_of_the_bonded_atoms_when_clean_eV": -1.39, "moment_of_the_cell_μB": {"clean": 106.89, "with_it": 108.3}, "largest_move_of_a_slab_atom_Å": 0.2, "wavenumbers_cm-1": "47 76 97 151 167 211 234 241 301 487 585 611 1187 1270 1365 2551 2905 2979", "poses_and_their_eV_above_it_on_the_structures_mesh": [["Co to 4 Co; C to 1 Co; Cl to 1 Co", 0.0], ["Co to 4 Co; C to 1 Co; Cl to 1 Co", 0.02]], "structure_Å": "Co1 0.00 0.00 1.78; C2 1.60 -0.92 2.40; H3 2.48 -1.44 1.92; H4 1.13 -1.70 3.03; H5 2.05 -0.12 3.02; Cl6 -1.81 1.06 2.44; Co(s) 1.78 -1.03 0.20; Co(s) 0.59 1.19 -0.02; Co(s) -0.74 -1.11 -0.02; Co(s) -1.94 1.12 0.12"}, "run_times": ["a search for a fragment's poses with the learned potential PET-MAD (70 atoms): 732 s on 16 vCPUs (Intel Xeon).", "relaxations with a learned potential, and not DFT (70 atoms): 25 s on one shared H100.", "rev-vdW-DF2 relaxation of a slab, 6 runs (64 to 70 atoms): 82 to 533 s each on 16 vCPUs (AMD EPYC, Intel Xeon).", "rev-vdW-DF2 single point on a slab, with a search for lower electronic states, 3 runs (64 to 70 atoms): 138 to 294 s each on 16 vCPUs (AMD EPYC, Intel Xeon).", "r²SCAN+rVV10 single point on a slab, with a search for lower electronic states, 2 runs (64 to 70 atoms): 241 to 1,043 s each on 16 vCPUs (AMD EPYC, Intel Xeon).", "optB88-vdW single point on a slab, with a search for lower electronic states, 2 runs (64 to 70 atoms): 277 to 375 s each on 16 vCPUs (AMD EPYC, Intel Xeon).", "RPBE single point on a slab, with a search for lower electronic states, 2 runs (64 to 70 atoms): 124 to 796 s each on 16 vCPUs (AMD EPYC, Intel Xeon).", "rev-vdW-DF2 force constants of an adsorbate by finite differences in the DFT code (70 atoms): 1,290 s on 16 vCPUs (AMD EPYC)."]}